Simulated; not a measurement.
{"title": "H* + H* → H₂(g), at the two atoms of one dimer (Si–H and Si–H) on Si(001)-2×1, with one Sn atom just under the site", "sort": "recombinative desorption", "process": "epitaxy on Si from the vapour, or its doping, pretreatment or contamination", "equation": "H* + H* → H₂(g)", "surface": "Si(001)-2×1, with one Sn atom just under the site: rows of dimers, eight to a cell. It is clean but for the reacting site. The site is the two atoms of one dimer (Si and Si), which each bear H. In the equation, * marks a group on the surface.", "series": [{"series": "recombinative desorption, as a guest atom changes (reaction: H* + H* → H₂(g); crystal: Si; face: (001)-2×1; cover of the other sites: none; at the two atoms of one dimer (Si–H and Si–H))", "what_changes": "a guest atom", "here": "with one Sn atom just under the site"}, {"series": "recombinative desorption, as the reaction changes (crystal: Si; face: (001)-2×1; cover of the other sites: none; site: the two atoms of one dimer; a guest atom: with one Sn atom just under the site)", "what_changes": "the reaction", "here": "H* + H* → H₂(g), at the two atoms of one dimer (Si–H and Si–H)"}, {"series": "recombinative desorption, as the cover of the other sites changes (reaction: H* + H* → H₂(g); crystal: Si; face: (001)-2×1; a guest atom: with one Sn atom just under the site; at the two atoms of one dimer (Si–H and Si–H))", "what_changes": "the cover of the other sites", "here": "none"}, {"series": "recombinative desorption, as the site changes (reaction: H* + H* → H₂(g); crystal: Si; face: (001)-2×1; cover of the other sites: none; a guest atom: with one Sn atom just under the site)", "what_changes": "the site", "here": "at the two atoms of one dimer (Si–H and Si–H)"}], "method": {"slab": "The slab has 7 atomic layers, and was built at the bulk's r²SCAN+rVV10 lattice constants. Its lowest two layers are held, as is the underside's ending of H. The top's reconstruction and cover were chosen, and weren't tested against others. For this record DFT relaxed all but the 64 held atoms of the slab's 146 (SnSi₁₁₁H₃₄), in a periodic cell of 15.37 by 15.37 Å at 90° (2.36 nm²) that is 25 Å high.", "dft": "Plane-wave PAW DFT in our DFT code, with a cutoff of 510 eV (around which the plane waves fade out), the single k-point (0.25, 0.25), Gaussian smearing of 0.02 eV and a dipole correction. Each gas is one molecule in a box, at the same cutoff. Structures were converged on r²SCAN+rVV10's own forces, to 0.03 eV/Å unless a doubt says otherwise, by our optimiser, in which a learned potential only chooses the next point. Each energy is then a single point with a search for lower electronic states, magnetic ones included. The values in HSE06-D3(BJ), rev-vdW-DF2 and RPBE are such single points on r²SCAN+rVV10's structures, and not those methods' own minima or saddles. RPBE has no dispersion term, so can put a state that dispersion binds, as it does a large adsorbed molecule, far too high.", "search": "Paths were searched with the potential PET-MAD (PET-MAD-S 1.6, learned from r²SCAN without spin), with D3(BJ) added. From 3 choices of reacting atoms it relaxed 98 poses with the bonds half made, tried to climb from 6 of them to saddles, and drove the bonds from 10 other starts, and found 16 paths, repeats included. 2 of the lowest paths were then tried in DFT. The record gives one that runs downhill from the gas if there is one, and otherwise the lowest, preferring those without side reactions. Each saddle has a negative curvature in DFT, and was followed down on both sides. A lower path, or another reaction altogether, may exist.", "zero_point_terms": "They are harmonic, from the vibrations of 8 atoms at and around the reacting bonds, with all the others held. Each is for r²SCAN+rVV10's own states, and needn't suit a method whose value is between others."}, "known_errors": ["This sort of step missed our check against measurements. Against 6 measured barriers to the desorption of H₂ from Si, Ge and diamond, and of HCl and HBr from Ge, with zero-point terms added and the lowest of our mechanisms for each, r²SCAN+rVV10 was off by 0.33 eV on average (15% of their mean size), and too high in 4. On the same structures the error was 0.34 eV (15%) in HSE06-D3(BJ), 0.43 eV (19%) in rev-vdW-DF2, 0.49 eV (21%) in RPBE. Of 8 differences over 0.3 eV between those cases, r²SCAN+rVV10 had the right sign in 8, and was off by 0.63 eV (39%) on average. Most of the references rest on desorption peaks with an assumed prefactor, and are uncertain by about 15%. The largest misses, on diamond, are each for one mechanism. ", "In 94 random steps of this kind, a second search with two to four times the tries found a path more than 0.1 eV lower, or one with no barrier, in 6, where barriers averaged 1.0 eV. Six slower ones hadn't ended, and neither search can find a mechanism that wasn't among its routes.", "On our structures, mostly of non-metals, VASP's single points repeated 133 of r²SCAN+rVV10's barriers to 0.008 eV on average (1% of their mean size), and 159 reaction energies to 0.012 eV (1%). A finer k-mesh moved such values by under 0.01 eV on average (under 1%), and by 0.17 eV at most.", "Energies are electronic ones, extrapolated to no smearing, with no zero-point, thermal or entropy terms and no spin–orbit coupling. They hold for this slab and coverage, and the slab's size wasn't varied for this case."], "reacting_bonds": {"site_and_mechanism": "the two groups join and leave", "bonds_to_form": ["H145–H146"], "bonds_to_break": ["Si11–H145", "Si12–H146"], "pairs_that_the_search_drew_together": ["Si11–H146"]}, "outcome": "One saddle was found on the path.", "values": [{"quantity": "barrier", "definition": "The energy of the saddle less that of the surface before the step.", "eV": {"r²SCAN+rVV10": 2.49, "HSE06-D3(BJ)": 2.44, "rev-vdW-DF2": 2.32, "RPBE": 2.33}, "agreement": "The slab's 3 methods with dispersion span 0.17 eV, or 7% of r²SCAN+rVV10's value.", "zero_point_term_to_add_eV": {"r²SCAN+rVV10": -0.1}}, {"quantity": "reverse barrier", "definition": "The energy of the saddle less that of the path's end.", "eV": {"r²SCAN+rVV10": 0.47, "HSE06-D3(BJ)": 0.52, "rev-vdW-DF2": 0.6, "RPBE": 0.66}, "agreement": "The slab's 3 methods with dispersion span 0.13 eV, or 28% of r²SCAN+rVV10's value.", "zero_point_term_to_add_eV": {"r²SCAN+rVV10": 0.01}}, {"quantity": "reaction energy", "definition": "The energy of the products apart less that of the surface before the step. It's negative where the step releases energy. The surface after is the lowest of 3 relaxed forms.", "eV": {"r²SCAN+rVV10": 2.07, "HSE06-D3(BJ)": 2.01, "rev-vdW-DF2": 1.78, "RPBE": 1.65}, "agreement": "The slab's 3 methods with dispersion agree on the sign, and span 0.29 eV, or 14% of r²SCAN+rVV10's value. RPBE, without dispersion, has the same sign as r²SCAN+rVV10.", "zero_point_term_to_add_eV": {"r²SCAN+rVV10": -0.16}}, {"quantity": "reaction energy before anything leaves", "definition": "The energy of the path's end less that of the surface before the step.", "eV": {"r²SCAN+rVV10": 2.02, "HSE06-D3(BJ)": 1.92, "rev-vdW-DF2": 1.72, "RPBE": 1.67}, "agreement": "The slab's 3 methods with dispersion agree on the sign, and span 0.30 eV, or 15% of r²SCAN+rVV10's value. RPBE, without dispersion, has the same sign as r²SCAN+rVV10.", "zero_point_term_to_add_eV": {"r²SCAN+rVV10": -0.11}}, {"quantity": "desorption energy of what leaves", "definition": "The energy of the products apart less that of the path's end. It includes the surface's relaxation afterwards, and no barrier to it was searched for.", "eV": {"r²SCAN+rVV10": 0.05, "HSE06-D3(BJ)": 0.09, "rev-vdW-DF2": 0.06, "RPBE": -0.02}, "agreement": "The slab's 3 methods with dispersion agree on the sign, and span 0.04 eV.", "zero_point_term_to_add_eV": {"r²SCAN+rVV10": -0.05}}], "rate_constants": {"about": "log₁₀ of rates in s⁻¹ over one saddle at one site, by harmonic transition-state theory. Each takes its method's energies, and r²SCAN+rVV10's quantum vibrations of the atoms that the zero-point terms cover, with those under 50 cm⁻¹ raised to that. The spread is that of the methods with dispersion. It isn't the whole error, since tunnelling, other paths, anharmonic motion and the other atoms' entropy are left out. None is given where a barrier is too low for the theory, or from a molecule that the method binds by under 3kT. They haven't been checked against measurements, and aren't rates of growth or etching.", "tables": [{"of": "From the surface before the step over the saddle.", "rates": [{"celsius": 400, "log10_per_second": {"r²SCAN+rVV10": -4.6, "HSE06-D3(BJ)": -4.3, "rev-vdW-DF2": -3.4, "RPBE": -3.5}, "spread_in_decades": 1.2}, {"celsius": 600, "log10_per_second": {"r²SCAN+rVV10": -0.4, "HSE06-D3(BJ)": -0.2, "rev-vdW-DF2": 0.5, "RPBE": 0.4}, "spread_in_decades": 0.9}, {"celsius": 800, "log10_per_second": {"r²SCAN+rVV10": 2.2, "HSE06-D3(BJ)": 2.4, "rev-vdW-DF2": 3.0, "RPBE": 2.9}, "spread_in_decades": 0.8}, {"celsius": 1000, "log10_per_second": {"r²SCAN+rVV10": 4.0, "HSE06-D3(BJ)": 4.1, "rev-vdW-DF2": 4.6, "RPBE": 4.6}, "spread_in_decades": 0.6}]}]}, "notes": ["HSE06-D3(BJ)'s values are less sure, since the program warned of the surface before the step, the saddle, the path's end and the surface after the step (dispersion reference change)."], "states": {"about": "All of these are r²SCAN+rVV10's, unless a key names another method. An atom's number is its place in the cell, and a bonded neighbour is any atom within about 1.3 times the sum of the covalent radii, which at a saddle can be a mere contact. Energies count from the surface before the step, with any arriving gas far away. An imaginary wavenumber is from DFT's curvature along a direction that the optimiser's model gave, so its size is a lower limit. Stiff vibrations are the harmonic ones above 1300 cm⁻¹, of the atoms around the reacting bonds alone. Bader's charges are left out where their basins were doubtful, and on a slab with covalent bonds between like atoms, where their signs can mislead. Löwdin's are on another scale, and are too positive by the electrons that their orbitals miss, as their mean shows. A slab's gap and edges are those of the whole thin slab at its k-points, surface states and underside included, so they aren't the material's own. Those points omit Γ, so they can overstate even the slab's gap, and serve only to compare states. Where a molecule has no bound empty level, its LUMO is a state of its box. The dipole is the whole cell's, and is positive where its positive end is on top.", "in_order": [{"state": "the surface before the step", "is": "a minimum", "energy_eV": 0.0, "lengths_Å": {"H145–H146": 3.48, "Si11–H145": 1.49, "Si12–H146": 1.49, "Si11–H146": 3.27}, "stiff_vibrations_per_cm": [2165, 2171], "bonded_neighbours_Å": {"Si11": "H145 1.49, Si27 2.35, Si12 2.39, Sn23 2.57", "Si12": "H146 1.49, Si28 2.35, Si24 2.37, Si11 2.39", "H145": "Si11 1.49", "H146": "Si12 1.49"}, "loewdin_charges_e": {"Si11": 0.11, "Si12": 0.18, "H145": -0.03, "H146": -0.04, "mean of all atoms": 0.04}, "gap_eV": {"r²SCAN+rVV10": 0.66, "HSE06-D3(BJ)": 1.04}, "band_edges_from_the_vacuum_eV": {"r²SCAN+rVV10": {"highest_filled": -5.33, "lowest_empty": -4.67}, "HSE06-D3(BJ)": {"highest_filled": -5.5, "lowest_empty": -4.46}}, "dipole_e_Å": -0.26}, {"state": "the path's start", "is": "a minimum", "energy_eV": 0.0, "lengths_Å": {"H145–H146": 3.48, "Si11–H145": 1.49, "Si12–H146": 1.49, "Si11–H146": 3.28}}, {"state": "the saddle", "is": "a saddle", "energy_eV": 2.49, "lengths_Å": {"H145–H146": 0.99, "Si11–H145": 1.66, "Si12–H146": 2.05, "Si11–H146": 1.73}, "angles_deg": {"Si11–H145–H146": 77, "Si12–H146–H145": 149}, "imaginary_wavenumber_per_cm": 898, "stiff_vibrations_per_cm": [1433, 1822], "bonded_neighbours_Å": {"Si11": "H145 1.66, H146 1.73, Si27 2.34, Si12 2.43, Sn23 2.56", "Si12": "Si28 2.37, Si24 2.39, Si11 2.43", "H145": "H146 0.99, Si11 1.66", "H146": "H145 0.99, Si11 1.73"}, "loewdin_charges_e": {"Si11": 0.19, "Si12": -0.17, "H145": 0.05, "H146": 0.15, "mean of all atoms": 0.04}, "gap_eV": {"r²SCAN+rVV10": 0.65, "HSE06-D3(BJ)": 1.02}, "dipole_e_Å": -0.22}, {"state": "the path's end", "is": "a minimum", "energy_eV": 2.02, "lengths_Å": {"H145–H146": 0.75, "Si11–H145": 3.14, "Si12–H146": 4.0, "Si11–H146": 3.11}, "stiff_vibrations_per_cm": [4372], "bonded_neighbours_Å": {"Si11": "Si27 2.33, Si12 2.34, Sn23 2.54", "Si12": "Si11 2.34, Si28 2.38, Si24 2.40", "H145": "H146 0.75", "H146": "H145 0.75"}, "loewdin_charges_e": {"Si11": 0.19, "Si12": -0.13, "H145": 0.04, "H146": 0.04, "mean of all atoms": 0.04}, "gap_eV": {"r²SCAN+rVV10": 0.63, "HSE06-D3(BJ)": 1.01}, "dipole_e_Å": -0.29}, {"state": "the surface after the step", "is": "a minimum", "bonded_neighbours_Å": {"Si11": "Si12 2.35, Si27 2.40, Sn23 2.59", "Si12": "Si28 2.32, Si24 2.35, Si11 2.35"}, "loewdin_charges_e": {"Si11": -0.14, "Si12": 0.24, "mean of all atoms": 0.04}, "gap_eV": {"r²SCAN+rVV10": 0.63, "HSE06-D3(BJ)": 1.01}, "band_edges_from_the_vacuum_eV": {"r²SCAN+rVV10": {"highest_filled": -5.36, "lowest_empty": -4.73}, "HSE06-D3(BJ)": {"highest_filled": -5.52, "lowest_empty": -4.52}}, "dipole_e_Å": -0.32}, {"state": "the leaving gas", "is": "a molecule of H₂", "lengths_Å": {"H145–H146": 0.74}, "stiff_vibrations_per_cm": [4429], "bonded_neighbours_Å": {"H145": "H146 0.74", "H146": "H145 0.74"}, "loewdin_charges_e": {"H145": 0.04, "H146": 0.04, "mean of all atoms": 0.04}, "homo_lumo_gap_eV": {"r²SCAN+rVV10": 10.91, "HSE06-D3(BJ)": 11.49}}]}, "structures": {"about": "Positions in Å of the reacting groups and the atoms that hold them, with the vacuum along +z. The slab is periodic in its plane, so two bonded atoms may be printed a cell apart. The minima and saddles are r²SCAN+rVV10's.", "the path's start": "Si11 8.43 7.86 15.16; Si12 10.82 7.73 15.04; Sn23 7.72 5.68 14.01; Si24 11.42 5.81 13.79; Si27 7.83 9.69 13.82; Si28 11.45 9.59 13.75; H145 8.01 8.00 16.59; H146 11.47 7.74 16.38", "the saddle": "Si11 8.60 7.82 14.82; Si12 10.99 7.72 15.25; Sn23 7.71 5.56 13.98; Si24 11.42 5.85 13.83; Si27 7.83 9.77 13.79; Si28 11.44 9.54 13.79; H145 8.32 7.98 16.45; H146 9.31 7.94 16.39", "the path's end": "Si11 8.77 7.78 14.68; Si12 11.02 7.74 15.30; Sn23 7.67 5.58 14.04; Si24 11.43 5.88 13.84; Si27 7.83 9.72 13.80; Si28 11.45 9.52 13.79; H145 7.11 8.20 17.32; H146 7.79 8.42 17.56"}, "run_times": ["relaxations with the learned potential PET-MAD and D3(BJ) (146 atoms): 49 s on 8 vCPUs (Intel Xeon).", "r²SCAN+rVV10 relaxation in our DFT code, with the learned potential PET-MAD choosing the steps, 7 runs (144 to 146 atoms): 43 to 148 s each on 16 vCPUs (AMD EPYC).", "r²SCAN+rVV10 single point in our DFT code, with a search for lower electronic states, 11 runs (144 to 146 atoms): 118 to 216 s each on 16 vCPUs (AMD EPYC).", "search for the step's paths with the learned potential PET-MAD and D3(BJ) (146 atoms): 1,306 s on 16 vCPUs (Intel Xeon).", "r²SCAN+rVV10 search for saddles and their ends in our DFT code, with the learned potential PET-MAD choosing the steps (146 atoms): 1,187 s on 16 vCPUs (AMD EPYC).", "r²SCAN+rVV10 relaxation of a molecule in our DFT code, with the learned potential PET-MAD choosing the steps (2 atoms): 9 s on 8 vCPUs (AMD EPYC).", "r²SCAN+rVV10 single point of a molecule in our DFT code, with a search for lower electronic states (2 atoms): 26 s on 8 vCPUs (AMD EPYC).", "rev-vdW-DF2 single point of a molecule in our DFT code, with a search for lower electronic states (2 atoms): 7 s on 8 vCPUs (AMD EPYC).", "RPBE single point of a molecule in our DFT code, with a search for lower electronic states (2 atoms): 4 s on 8 vCPUs (AMD EPYC).", "HSE06-D3(BJ) single point of a molecule in our DFT code, with a search for lower electronic states (2 atoms): 8 s on 8 vCPUs (AMD EPYC).", "rev-vdW-DF2 single point in our DFT code, with a search for lower electronic states (146 atoms): 51 s on 16 vCPUs (AMD EPYC).", "RPBE single point in our DFT code, with a search for lower electronic states (146 atoms): 57 s on 16 vCPUs (AMD EPYC).", "HSE06-D3(BJ) single point in our DFT code, with a search for lower electronic states (146 atoms): 21 s on one H200.", "rev-vdW-DF2 single points on 3 structures in our DFT code, with a search for lower electronic states (146 atoms): 169 s on 16 vCPUs (AMD EPYC).", "RPBE single points on 3 structures in our DFT code, with a search for lower electronic states (146 atoms): 124 s on 16 vCPUs (AMD EPYC).", "HSE06-D3(BJ) single points on 3 structures in our DFT code, with a search for lower electronic states (146 atoms): 65 s on one H200.", "r²SCAN+rVV10 force constants by finite differences in our DFT code, 4 runs (144 to 146 atoms): 349 to 449 s each on 16 vCPUs (AMD EPYC).", "r²SCAN+rVV10 force constants by finite differences in our DFT code (2 atoms): 19 s on 8 vCPUs (AMD EPYC)."]}